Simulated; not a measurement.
{"formula": "DyNiBi", "space_group": "F-43m", "property": "Seebeck coefficient against doping and temperature", "of": {"carriers": "electrons"}, "method": {"name": "Boltzmann equation at a constant relaxation time, on HSE06's bands without spin–orbit coupling, as our own script fitted them to its levels and r²SCAN's", "program": "Our DFT code and BoltzTraP2 26.3.1", "known_error": "In our tests on 16 doped crystals with gaps under 1 eV in r²SCAN, it missed 66 measured coefficients by 20 μV/K in the median, and nine in ten by under 70. Those tests were with spin–orbit coupling."}, "notes": ["BoltzTraP2 interpolated the bands from 172 k-points that symmetry leaves distinct, and misses further points near the edges by about 2 meV.", "The undoped values hang on the gap, and the coefficient above all on the assumption that electrons and holes have the same relaxation time. At 300 K they hold only for a perfect crystal, since a real one's defects can outnumber so few carriers.", "Each mass is that of one parabolic band with as many electrons and the same conductivity or Seebeck coefficient. Those are of the electrons alone, and count the undoped crystal's own among them.", "While one sign of carrier conducts, the coefficient depends on how the relaxation time changes with energy, and not on its length. The second set of values has scattering in proportion to the density of states, which in doped crystals missed measurements by more, nearly always falling short, and sometimes had the wrong sign.", "The highest power factor is sought among the dopings of 10¹⁷ to 10²¹ per cm³ that give the coefficient the carriers' own sign, and leave the Fermi level within 0.5 eV of the gap.", "Doping only moves the Fermi level in the static crystal's bands, which is crude at 10²¹ per cm³. Phonon drag and polarons are left out, and whether the crystal can be so doped or so heated isn't calculated.", "The remaining notes are on the crystal's structure and ground state.", "Dy is calculated as trivalent, with its 4f electrons held in the core, so their moment and levels are left out. Its PAW file is pslibrary's, regenerated with an added f projector that was set by agreement with VASP.", "Without spin–orbit coupling, the gap in r²SCAN of a compound of Pb, Bi or Po can be far wider than the real one, as it is in PbTe and Bi₂Te₃.", "The ground state's values with spin–orbit coupling are our DFT code's without it, plus the changes that VASP finds in r²SCAN, since our DFT code can't add it with our PAW files that hold 4f electrons in the core."], "caution": "Some of these results are doubtful; see the notes after them.", "values": {"net_doping_per_cm3": [1e+18, 1e+19, 1e+20, 1e+21], "seebeck_coefficient_microvolt_per_K": {"300 K": [-557, -375, -182, -44], "600 K": [25, -274, -253, -85], "900 K": [30, -38, -257, -118]}, "seebeck_coefficient_with_scattering_by_density_of_states_microvolt_per_K": {"300 K": [-471, -346, -159, -31], "600 K": [243, 9, -218, -64], "900 K": [174, 149, -143, -92]}, "conductivity_over_relaxation_time_1e18_per_ohm_m_s": {"300 K": [0.062, 0.61, 6.2, 61], "600 K": [0.66, 0.85, 6.2, 60], "900 K": [3.1, 3.0, 6.6, 60]}, "undoped_seebeck_coefficient_microvolt_per_K": {"300 K": 161, "600 K": 69, "900 K": 37}, "undoped_seebeck_coefficient_with_scattering_by_density_of_states_microvolt_per_K": {"300 K": 481, "600 K": 254, "900 K": 176}, "undoped_conductivity_over_relaxation_time_1e18_per_ohm_m_s": {"300 K": 0.013, "600 K": 0.68, "900 K": 3.1}, "undoped_carriers_of_each_sign_per_cm3": {"300 K": 7.2e+16, "600 K": 3.9e+18, "900 K": 1.9e+19}, "fermi_level_above_the_conduction_band_bottom_eV": {"300 K": [-0.11, -0.05, 0.02, 0.21], "600 K": [-0.19, -0.14, -0.02, 0.2], "900 K": [-0.22, -0.2, -0.08, 0.19]}, "conductivity_mass_in_electron_masses": {"300 K": [0.46, 0.46, 0.46, 0.46], "600 K": [0.46, 0.46, 0.46, 0.47], "900 K": [0.46, 0.46, 0.46, 0.47]}, "seebeck_mass_in_electron_masses": {"300 K": [1.8, 1.8, 1.8, 1.5], "600 K": [1.7, 1.7, 1.6, 1.5], "900 K": [1.6, 1.6, 1.6, 1.5]}, "highest_power_factor_over_relaxation_time_1e10_W_per_m_K2_s": {"300 K": 21, "600 K": 51, "900 K": 86}, "doping_at_that_power_factor_per_cm3": {"300 K": 2e+20, "600 K": 4e+20, "900 K": 7e+20}, "seebeck_coefficient_at_that_power_factor_microvolt_per_K": {"300 K": -147, "600 K": -148, "900 K": -145}, "gap_of_these_bands_eV": 0.31}, "structure": {"cell": {"a": 6.428}, "sites": [["Dy", "4a", 0, 0, 0], ["Ni", "4c", 0.25, 0.25, 0.25], ["Bi", "4b", 0.5, 0.5, 0.5]], "relaxed_in": "r²SCAN", "starting_structure": "a calculated one from the Materials Project"}, "ground_state": {"method": "r²SCAN", "program": "our DFT code", "energy_above_hull_meV_per_atom": 0, "magnetic_order_without_4f_moments": "none"}, "notes_on_the_results": {"notes": ["The bands are r²SCAN's, corrected by a fit to HSE06's own levels at 58 k-points. Near the edges the fit misses a point that is left out of it by about 1 meV, on average.", "The bands have a gap of 0.31 eV, against a gap of 0.32 eV in r²SCAN. The 4f electrons of Dy are held in the core. That leaves out their moments, which would scatter the carriers, and their levels, which may lie in the gap and trap them.", "Within 0.3 eV of their bottom, the conduction bands have minima at X (3 valleys). Valleys with a barrier of under 15 meV between them count as one.", "These bands leave out spin–orbit coupling, which our DFT code can't give with the PAW files that we made to hold 4f in the core. It would change the coefficient wherever it splits or moves a band's edge. In VASP's r²SCAN, the bands have a gap of 0.26 eV with it, and a gap of 0.32 eV without.", "The undoped crystal's own electrons and holes change the coefficient by 10 μV/K or more up to 10¹⁸ per cm³ at 300 K, up to 10¹⁹ at 600 K and up to 10²⁰ at 900 K, and the second set's often at heavier doping and lower temperature too. Those values, of which some even have their sign reversed, hang on the gap, and on giving electrons and holes the same relaxation time.", "The remaining notes are on the crystal's structure and ground state.", "The ground state's band edges weren't searched for again with spin–orbit coupling, so its gap with that may be too wide."]}, "run_times": {"this_property": ["Our DFT code, r²SCAN single point with band energies, 5 runs (3 atoms, 7×7×7 k-mesh): from 9 s (bands at 88 k-points) to 12 s (bands at 29 k-points) on 4 vCPUs (Intel Xeon), summing to 51 s.", "Gaussian-process model of a hybrid's correction to the bands, 3 runs: 1 to 2 s each on 4 vCPUs (Intel Xeon), summing to 4 s.", "Our DFT code, HSE06 single point with band energies, 2 runs (3 atoms, 5×5×5 k-mesh, light settings): 67 s (bands at 20 k-points) and 93 s (bands at 28 k-points) on 16 vCPUs (AMD EPYC).", "BoltzTraP2, band interpolation and Boltzmann transport (3 atoms, 4 bands, 172 irreducible k-points): 11 s on 4 vCPUs (Intel Xeon).", "BoltzTraP2, band interpolation and search for valleys (3 atoms, 4 bands, 172 irreducible k-points): 15 s on 4 vCPUs (Intel Xeon).", "Together these used 48 vCPU-minutes."]}}